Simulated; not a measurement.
{"formula": "Th6Mg23", "space_group": "Fm-3m", "property": "surface energy and work function", "of": {"face": "(1 1 1)", "terminations": ["3 Mg, with Mg at 0.89 Å beneath it as cut", "3 Th, with 3 Mg at 0.12 Å beneath it as cut"]}, "method": {"name": "r²SCAN on a slab", "program": "dft", "known_error": "In our r²SCAN tests, work functions were 0.2 eV too low on average and up to 0.7 (37 faces of 16 crystals), and five elements' mean surface energies within 21% of measurement; compounds' are untested."}, "notes": ["The surface stress is rough: in our test on one face of a metal, it went from 0.8 to 1.9 N/m with the mesh and the thickness.", "The cut breaks 21.5 Mg–Mg (2.92 to 3.43 Å) and 20.4 Th–Mg (3.46 to 3.69 Å) bonds per nm², for the two new faces together.", "The slab's two sides differ, so its energy and stress are their means, and any pair of numbers is in the order of the terminations.", "The slab is bare and stoichiometric. A learned potential (PET-OMat) chose its cut and starting positions, from which r²SCAN relaxed it, with its middle held. A reconstruction may have been missed, and no other thickness was tried.", "The values leave out spin–orbit coupling."], "values": {"mean_surface_energy_J_per_m2": 0.94, "work_function_eV": [3.71, 3.61], "mean_tensile_surface_stress_averaged_over_directions_N_per_m": 0.1, "outer_atoms_move_out_from_slab_middle_A": [{"Mg": -0.29}, {"Th": -0.3}]}, "structure": {"cell": {"a": 14.291}, "sites": [["Th", "24e", 0.3142, 0, 0], ["Mg", "4a", 0, 0, 0], ["Mg", "24d", 0, 0.25, 0.25], ["Mg", "32f", 0.1199, 0.1199, 0.1199], ["Mg", "32f", 0.3292, 0.3292, 0.3292]], "relaxed_in": "r²SCAN", "starting_structure": "a calculated one from the Materials Project", "slab": {"atoms": 58, "thickness_A": 16.5, "surface_cell": {"a": 10.11, "b": 10.11, "gamma": 120.0}}}, "ground_state": {"method": "r²SCAN", "program": "dft", "energy_above_hull_meV_per_atom": 0, "magnetic_order": "none"}, "notes_on_the_results": {"notes": ["Another cut of this face gives 1.01 J/m², as the mean of its two sides."]}, "run_times": {"this_property": ["The learned potential PET-OMat, first guess at the structure, which DFT may not use (29 atoms): 11 s on 4 vCPUs (AMD EPYC).", "The learned potential PET-OMat, screening and relaxations of candidate slabs, 4 runs: from 1.8 min (at most 112 atoms, 1 face) to 6.0 min (at most 192 atoms, 3 faces) on 16 vCPUs (AMD EPYC), summing to 12 min.", "r²SCAN relaxation in a fixed cell, 7 runs (cell with vacuum): from 46 s (58 atoms, 16 k-points, 6 steps) to 5.8 min (87 atoms, 12 k-points, 6 steps) on 16 vCPUs, summing to 22 min.", "r²SCAN single point, 10 runs: from 41 s to 2.2 min (both of those: 58 atoms, 36 k-points, cell with vacuum) on 16 vCPUs, summing to 13 min.", "Together these used 13 vCPU-hours.", "These runs were for 7 cuts of its faces together."]}}